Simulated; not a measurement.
{"formula": "Ir2TiGa", "space_group": "I4/mmm", "property": "relaxed structure and formation energy", "method": {"name": "r²SCAN", "program": "our DFT code", "known_error": "On alloys and other crystals with few anions or none in our tests, it missed measured formation enthalpies by 0.05 eV per atom and volumes by 1.5% on average. Its competing phases and elements may have used any of our builds. Put on one zero, their energies agreed within 0.13 meV per atom in nine of ten, but about one magnetic run in fifty ended in another state."}, "notes": ["A learned potential took the relaxation's first steps, and DFT finished it. No distortion of lower symmetry was looked for, except any that an order of spins or orbitals brings, so the crystal may be unstable against one.", "The values with spin–orbit coupling rest on a further run, with no atom moved. All the others leave it out. In our tests on six compounds, our DFT code and VASP differed by 0.01 eV per atom on average in the coupling's effect on the formation energy.", "The hull is built from a list of measured and predicted phases of these elements, in the same method. Most of those were relaxed by a learned potential and then loosely by DFT, which in a few left the potential's cell as it was.", "In our tests the cohesive energies of 22 transition metals missed by 0.4 eV per atom on average, and a compound carries its elements' errors in proportion.", "The states at the Fermi level are averaged over about 0.1 eV.", "The formation energy is relative to fcc Ir, ω-Ti (lower in r²SCAN than its usual form) and α-Ga."], "values": {"formation_energy_eV_per_atom": -0.874, "energy_above_hull_meV_per_atom": 0, "cohesive_energy_eV_per_atom": 6.32, "band_gap_eV": 0.0, "states_at_fermi_level_per_eV_per_atom": 0.24, "unenhanced_sommerfeld_coefficient_mJ_per_K2_per_mol_of_atoms": 0.55, "density_g_per_cm3": 14.57, "volume_Å3_per_atom": 14.31, "magnetic_order": "none", "formation_energy_with_spin_orbit_eV_per_atom": -0.851, "band_gap_with_spin_orbit_eV": 0.0, "states_at_fermi_level_with_spin_orbit_per_eV_per_atom": 0.25, "dimensions_of_bonding": 3, "is_polar": false, "nearest_neighbours_Å": {"Ir–Ga": 2.67, "Ir–Ti": 2.67}, "neighbours": {"Ir": "4 Ti at 2.67 Å, 4 Ga at 2.67 Å and 4 Ir at 2.88 Å [cuboctahedron]", "Ti": "8 Ir at 2.67 Å and 4 Ga at 2.88 Å [cuboctahedron]", "Ga": "8 Ir at 2.67 Å and 4 Ti at 2.88 Å [cuboctahedron]"}, "lowest_mixture_of_other_formulas": [{"formula": "TiIrGa", "space_group": "P-62m", "share_of_atoms": 0.462, "formation_energy_eV_per_atom": -0.865, "structure_is_from": "Alexandria"}, {"formula": "TiIr3", "space_group": "Pm-3m", "share_of_atoms": 0.385, "formation_energy_eV_per_atom": -0.782, "structure_is_from": "the Materials Project"}, {"formula": "Ir3Ga5", "space_group": "P-4n2", "share_of_atoms": 0.154, "formation_energy_eV_per_atom": -0.517, "structure_is_from": "the Materials Project"}], "energy_above_that_mixture_meV_per_atom": -94}, "structure": {"cell": {"a": 4.078, "c": 6.882}, "sites": [["Ir", "4d", 0, 0.5, 0.25], ["Ti", "2a", 0, 0, 0], ["Ga", "2b", 0, 0, 0.5]], "relaxed_in": "r²SCAN", "before_relaxation": {"source": "a calculated one from the Open Quantum Materials Database", "space_group": "I4/mmm", "cell": {"a": 4.097, "c": 6.948}, "sites": [["Ir", "4d", 0, 0.5, 0.25], ["Ti", "2a", 0, 0, 0], ["Ga", "2b", 0, 0, 0.5]]}}, "notes_on_the_results": {"notes": ["Another structure of this formula, one from the Materials Project in space group Fm-3m, lies 110 meV per atom above the crystal.", "The relaxed crystal is itself among the listed phases, one from OQMD.", "No lower state came from starting with parallel spins."]}, "run_times": {"relaxation_and_ground_state": ["The learned potential PET-MAD, first guess at the structure, which DFT may not use (4 atoms): 11 s on 4 vCPUs (AMD EPYC).", "Our DFT code, r²SCAN single point, 4 runs (4 atoms): from 5 s (576 k-points, light settings) to 7 s (576 k-points, spin-polarised, light settings) on 4 vCPUs (AMD EPYC), summing to 24 s.", "Our DFT code, r²SCAN relaxation (4 atoms, 9×9×9 k-mesh, 5 steps): 10 s on 4 vCPUs (AMD EPYC).", "Our DFT code, r²SCAN relaxation (4 atoms, 3,888 k-points, 4 steps): 10 s on 16 vCPUs (AMD EPYC).", "Our DFT code, r²SCAN single point with band energies (4 atoms, 800 k-points, bands at 301 k-points): 12 s on 4 vCPUs (AMD EPYC).", "Our DFT code, r²SCAN single point with density of states (4 atoms, 14×14×14 k-mesh): 16 s on 4 vCPUs (AMD EPYC).", "Our DFT code, r²SCAN+SOC single point with density of states (4 atoms, 14×14×14 k-mesh): 12 s on 16 vCPUs (AMD EPYC).", "Together these used 11 vCPU-minutes."]}}